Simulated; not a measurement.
{"fragment": "N2", "formula": "N2", "face": "RhAl(110)", "about": "Part of a network of reactions for the thermal atomic layer deposition of RhAl on itself. The slab was cut from the crystal at rev-vdW-DF2's lattice (a = 2.990 Å), and is 6.4 Å thick, with its lowest 50% of atoms held and Al and Rh outermost. In rev-vdW-DF2 it had the lowest surface energy of 8 endings of 5 low-index faces that aren't polar, each in its smallest cell, at chemical potentials midway between those of the film's equilibria with its two neighbouring solids. In rev-vdW-DF2's tests of this slab with Cl, CO and an adatom, a finer k-mesh than the energies' moved an energy of adsorption by up to 0.04 eV (2.3%), a wider cell (where the site was the same) by 0.009 eV (0.5%), and more held layers by 0.06 eV (3.7%), where the percentages are of those energies' mean size.", "method": "Plane-wave PAW DFT. rev-vdW-DF2 made the structures and vibrations, from starts that learned potentials proposed, and r²SCAN+rVV10, optB88-vdW and RPBE are single points on those structures. optB88-vdW is close kin to rev-vdW-DF2, so their agreement shows little, and RPBE has no dispersion, so it binds large fragments too weakly. A star marks what is adsorbed. Each fragment is alone in its cell on a clean face, where a film that grows is crowded and rough. Energies are electronic, with no zero-point energy unless they say so. The slab is Al32Rh32, with its lowest 32 atoms held, in a cell of 1.01 nm² by 22.5 Å, with a dipole correction. Its k-mesh is 2×2 shifted for structures and 3×3 for energies, which are extrapolated from a Gaussian smearing of 0.2 eV. Each energy had a search for lower electronic states. rev-vdW-DF2's also tested for a magnet, and the other methods have spin only where it found one. Free molecules and solids were relaxed in rev-vdW-DF2 too, in cells and meshes of their own, and each method has one cutoff for them and the slab. Atoms count as bonded within 1.22 times the sum of their covalent radii plus 0.1 Å, and hollows of different stacking aren't told apart. Wavenumbers are with the slab held still, so by the reduced mass the stretch of a bond to one of its atoms is too low, by up to about half where that atom is much the lighter.", "search": "The learned potential PET-MAD relaxed 40 starts, which were made by docking it at random sites. It then tried 16 changes to the lowest. Another learned potential relaxed 48 more starts. DFT relaxed 2 of the proposed structures.", "known_errors": ["Against 9 binding energies of H, O and small molecules on Ru, Rh and Ir, derived from measurements, the mean absolute error was 0.33 eV (29% of the mean size) in rev-vdW-DF2, 0.49 (43%) in r²SCAN+rVV10, 0.33 (29%) in optB88-vdW and 0.29 (25%) in RPBE. In rev-vdW-DF2, all of them were too strong. RPBE's error is mostly that of NH₃ and two alkanes, which it binds too weakly or not at all. In rev-vdW-DF2, 7 differences between them of over 0.2 eV (0.61 on average) were 25% off, and 100% had the right sign. So rev-vdW-DF2 missed our pass mark (0.2 eV and 25%, with differences under 50% off and 85% right in sign). Trends between faces are barely tested. No measured case had a halogen, a precursor or a large ligand, or was on Mo or a compound.", "A random 75 early fragments were searched again, about three times as hard and from another seed. In rev-vdW-DF2 that found a state over 0.1 eV lower (3% of a mean formation energy) in 6 of them, by at most 0.8 eV. The larger ones among them had had about 50 to 65 starts on PET-MAD, where later ones have 112."], "adsorption_energy_eV": {"reaction": "N2(g) → N2*", "rev-vdW-DF2": -0.56, "r²SCAN+rVV10": -0.65, "optB88-vdW": -0.53, "RPBE": -0.16, "range": "0.49 eV, 103% of their mean size (0.12 eV without RPBE)", "signs": "agree"}, "formation_energy_eV": {"reaction": "2 NH3(g) → N2* + 3 H2(g)", "rev-vdW-DF2": 1.13, "r²SCAN+rVV10": 1.34, "optB88-vdW": 1.02, "RPBE": 1.45, "range": "0.43 eV, 35% of their mean size (0.32 eV without RPBE)", "signs": "agree"}, "desorption": {"about": "Whole, by detailed balance with an ideal gas, assuming that every collision sticks with no barrier, on 15 sites a nm². It may react sooner. The adsorbate's atoms vibrate harmonically on a rigid slab, with imaginary modes and those under 50 cm⁻¹ raised to that, which understates the entropy of what is loosely bound.", "°C": [200, 300, 400], "rev-vdW-DF2_zero_point_change_on_adsorbing_eV": 0.06, "free_energy_of_adsorption_at_10_Pa_eV": {"rev-vdW-DF2": [0.54, 0.76, 0.97], "r²SCAN+rVV10": [0.45, 0.67, 0.88], "optB88-vdW": [0.57, 0.79, 1.0]}, "log10_rate_constant_per_s": {"rev-vdW-DF2": [9.9, 10.8, 11.4], "r²SCAN+rVV10": [9.0, 10.0, 10.7], "optB88-vdW": [10.2, 11.1, 11.6], "range": [1.2, 1.1, 0.9]}, "unbound_at_this_structure_or_too_weakly_bound_for_a_rate_in": ["RPBE"]}, "in_rev-vdW-DF2": {"bonded": "N to 1 Rh", "bonds_to_the_slab_Å": {"N1–Rh(s)": [1.99]}, "own_bonds_Å": {"N1–N2": 1.12}, "bader_charge_e": -0.2, "bader_charges_e": {"N1": -0.25, "N2": 0.05}, "work_function_eV": {"clean": 5.05, "with_it": 5.05}, "d_band_centre_of_the_bonded_atoms_when_clean_eV": -1.61, "largest_move_of_a_slab_atom_Å": 0.19, "wavenumbers_cm-1": "65 66 310 318 321 2177", "poses_and_their_eV_above_it_on_the_structures_mesh": [["N to 1 Rh", 0.0], ["no bond to the slab", 0.44]], "structure_Å": "N1 0.00 0.00 1.99; N2 0.01 0.01 3.10; Rh(s) -0.01 -0.01 0.00"}, "run_times": ["a search for a fragment's poses with the learned potential PET-MAD (66 atoms): 176 s on 16 vCPUs (Intel Xeon).", "relaxations with a learned potential, and not DFT (66 atoms): 6 s on one shared H100.", "rev-vdW-DF2 relaxation of a slab, 3 runs (64 to 66 atoms): 21 to 75 s each on 16 vCPUs (AMD EPYC).", "rev-vdW-DF2 single point on a slab, with a search for lower electronic states, 3 runs (64 to 66 atoms): 12 to 144 s each on 16 vCPUs (AMD EPYC).", "r²SCAN+rVV10 single point on a slab, with a search for lower electronic states, 2 runs (64 to 66 atoms): 55 to 140 s each on 16 vCPUs (AMD EPYC, Intel Xeon).", "optB88-vdW single point on a slab, with a search for lower electronic states, 2 runs (64 to 66 atoms): 19 to 84 s each on 16 vCPUs (AMD EPYC, Intel Xeon).", "RPBE single point on a slab, with a search for lower electronic states, 2 runs (64 to 66 atoms): 16 s each on 16 vCPUs (AMD EPYC).", "rev-vdW-DF2 force constants of an adsorbate by finite differences in the DFT code (66 atoms): 110 s on 16 vCPUs (AMD EPYC)."]}